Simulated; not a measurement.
{"series": "Ge on Ga in GaN", "what_changes": "the dopant's concentration, and with it the shape of its ordered array", "about": "These values are gathered from the members' own records, and the series may have further members that aren't given here. A pair of members is compared in the methods that have both. The methods disagree on it if two put it in opposite orders, each by more than any stated margin, and it's otherwise too close to tell if one is within that margin. Signs are counted likewise. A percentage is null where the mean size is within the margin. Agreement between methods doesn't show that they're right.", "quantities": [{"quantity": "free electrons for each dopant, with holes negative", "methods_and_checks": ["Plane-wave PAW calculations in VASP 6.6.1 (our patched build) of ordered supercells with the undoped lattice, on r²SCAN's structures (with rVV10 in a layered host), with no spin–orbit coupling. Our own script unfolds their bands onto the host's."], "members": [{"member": "1.39% of the Ga sites (6.1×10²⁰ cm⁻³)", "r²SCAN": 1.0, "TASK": 1.0, "LAK": 1.0}, {"member": "2.08% of the Ga sites (9.2×10²⁰ cm⁻³)", "HSE06": 1.0, "r²SCAN": 1.0, "TASK": 1.0, "LAK": 1.0}, {"member": "2.78% of the Ga sites (1.2×10²¹ cm⁻³)", "HSE06": 1.0, "r²SCAN": 1.0, "TASK": 1.0, "LAK": 1.0}, {"member": "6.25% of the Ga sites (2.7×10²¹ cm⁻³)", "note": "In HSE06, r²SCAN, TASK and LAK its effect on the Fermi level is uncertain.", "HSE06": 1.0, "r²SCAN": 1.0, "TASK": 1.0, "LAK": 1.0}], "agreement": {"margin": 0.15, "all methods": {"on_each_member's_sign": {"agree": 4, "disagree": 0}, "on_each_pair's_order": {"agree": 0, "disagree": 0, "too_close_to_tell": 6}}, "TASK against r²SCAN": {"on_each_member's_sign": {"agree": 4, "disagree": 0}, "on_each_pair's_order": {"agree": 0, "disagree": 0, "too_close_to_tell": 6}, "mean_difference": 0.0, "mean_absolute_difference_as_percent_of_the_mean_size": 0.0, "mean_absolute_difference_in_changes_between_members_as_percent_of_their_mean_size": null}, "LAK against r²SCAN": {"on_each_member's_sign": {"agree": 4, "disagree": 0}, "on_each_pair's_order": {"agree": 0, "disagree": 0, "too_close_to_tell": 6}, "mean_difference": 0.0, "mean_absolute_difference_as_percent_of_the_mean_size": 0.0, "mean_absolute_difference_in_changes_between_members_as_percent_of_their_mean_size": null}, "HSE06 against r²SCAN": {"on_each_member's_sign": {"agree": 3, "disagree": 0}, "on_each_pair's_order": {"agree": 0, "disagree": 0, "too_close_to_tell": 3}, "mean_difference": 0.0, "mean_absolute_difference_as_percent_of_the_mean_size": 0.0, "mean_absolute_difference_in_changes_between_members_as_percent_of_their_mean_size": null}}}, {"quantity": "the change in the gap between the host's band edges, at the undoped lattice, in eV", "methods_and_checks": ["Plane-wave PAW calculations in VASP 6.6.1 (our patched build) of ordered supercells with the undoped lattice, on r²SCAN's structures (with rVV10 in a layered host), with no spin–orbit coupling. Our own script unfolds their bands onto the host's. None of these functionals has the carriers' dynamical screening, which narrows a real doped crystal's gap, and only the hybrid has part of their exchange. The gap's narrowing by carriers missed our check: for Si in β-Ga₂O₃ and Zn in GaAs, HSE06 gave only about 12% of that inferred from measurements, and the meta-GGAs about 5%. For 11 isovalent dopants in tetrahedral hosts and In₂O₃, HSE06's change of gap, with the lattice free, always had the measured sign, and a median error of 0.02 eV, or 18% (15 to 34% in the meta-GGAs). It missed our check on the differences between one host's dopants. The array's shape matters. For 147 dopants in two shapes of cell, scaled to one concentration, r²SCAN's change of gap differed by a median of 0.012 eV (28% of it), and for one in ten by over 0.04 eV, or more than its own size. The edges are the host's own, at Γ and at Γ, and each is the mean of any states that the dopant splits, at one k-point of the cell. Its own states, a split-off one or another valley may lie further into the gap."], "members": [{"member": "1.39% of the Ga sites (6.1×10²⁰ cm⁻³)", "r²SCAN": -0.032, "TASK": -0.047, "LAK": -0.034}, {"member": "2.08% of the Ga sites (9.2×10²⁰ cm⁻³)", "HSE06": -0.127, "r²SCAN": -0.045, "TASK": -0.062, "LAK": -0.048}, {"member": "2.78% of the Ga sites (1.2×10²¹ cm⁻³)", "HSE06": -0.173, "r²SCAN": -0.069, "TASK": -0.093, "LAK": -0.073}, {"member": "6.25% of the Ga sites (2.7×10²¹ cm⁻³)", "note": "In HSE06, r²SCAN, TASK and LAK its effect on the Fermi level is uncertain.", "HSE06": -0.394, "r²SCAN": -0.189, "TASK": -0.244, "LAK": -0.202}], "agreement": {"margin": 0.01, "all methods": {"on_each_member's_sign": {"agree": 4, "disagree": 0}, "on_each_pair's_order": {"agree": 6, "disagree": 0}}, "TASK against r²SCAN": {"on_each_member's_sign": {"agree": 4, "disagree": 0}, "on_each_pair's_order": {"agree": 6, "disagree": 0}, "mean_difference": -0.0277, "mean_absolute_difference_as_percent_of_the_mean_size": 33.1, "mean_absolute_difference_in_changes_between_members_as_percent_of_their_mean_size": 25.7}, "LAK against r²SCAN": {"on_each_member's_sign": {"agree": 4, "disagree": 0}, "on_each_pair's_order": {"agree": 6, "disagree": 0}, "mean_difference": -0.0055, "mean_absolute_difference_as_percent_of_the_mean_size": 6.6, "mean_absolute_difference_in_changes_between_members_as_percent_of_their_mean_size": 6.9}, "HSE06 against r²SCAN": {"on_each_member's_sign": {"agree": 3, "disagree": 0}, "on_each_pair's_order": {"agree": 3, "disagree": 0}, "mean_difference": -0.13, "mean_absolute_difference_as_percent_of_the_mean_size": 129.0, "mean_absolute_difference_in_changes_between_members_as_percent_of_their_mean_size": 85.4}}}, {"quantity": "the change in the gap once the lattice is free, in eV", "methods_and_checks": ["Plane-wave PAW calculations in VASP 6.6.1 (our patched build) of ordered supercells with the undoped lattice, on r²SCAN's structures (with rVV10 in a layered host), with no spin–orbit coupling. Our own script unfolds their bands onto the host's. None of these functionals has the carriers' dynamical screening, which narrows a real doped crystal's gap, and only the hybrid has part of their exchange. The gap's narrowing by carriers missed our check: for Si in β-Ga₂O₃ and Zn in GaAs, HSE06 gave only about 12% of that inferred from measurements, and the meta-GGAs about 5%. For 11 isovalent dopants in tetrahedral hosts and In₂O₃, HSE06's change of gap, with the lattice free, always had the measured sign, and a median error of 0.02 eV, or 18% (15 to 34% in the meta-GGAs). It missed our check on the differences between one host's dopants. The array's shape matters. For 147 dopants in two shapes of cell, scaled to one concentration, r²SCAN's change of gap differed by a median of 0.012 eV (28% of it), and for one in ten by over 0.04 eV, or more than its own size. The edges are the host's own, at Γ and at Γ, and each is the mean of any states that the dopant splits, at one k-point of the cell. Its own states, a split-off one or another valley may lie further into the gap. To that is added the undoped host's change of gap, in r²SCAN, under the strain that would free the doped cell."], "members": [{"member": "1.39% of the Ga sites (6.1×10²⁰ cm⁻³)", "r²SCAN": -0.053, "TASK": -0.068, "LAK": -0.055}, {"member": "2.08% of the Ga sites (9.2×10²⁰ cm⁻³)", "HSE06": -0.159, "r²SCAN": -0.077, "TASK": -0.093, "LAK": -0.079}, {"member": "2.78% of the Ga sites (1.2×10²¹ cm⁻³)", "HSE06": -0.212, "r²SCAN": -0.109, "TASK": -0.133, "LAK": -0.113}, {"member": "6.25% of the Ga sites (2.7×10²¹ cm⁻³)", "note": "In HSE06, r²SCAN, TASK and LAK its effect on the Fermi level is uncertain.", "HSE06": -0.477, "r²SCAN": -0.272, "TASK": -0.328, "LAK": -0.285}], "agreement": {"margin": 0.01, "all methods": {"on_each_member's_sign": {"agree": 4, "disagree": 0}, "on_each_pair's_order": {"agree": 6, "disagree": 0}}, "TASK against r²SCAN": {"on_each_member's_sign": {"agree": 4, "disagree": 0}, "on_each_pair's_order": {"agree": 6, "disagree": 0}, "mean_difference": -0.0278, "mean_absolute_difference_as_percent_of_the_mean_size": 21.7, "mean_absolute_difference_in_changes_between_members_as_percent_of_their_mean_size": 19.0}, "LAK against r²SCAN": {"on_each_member's_sign": {"agree": 4, "disagree": 0}, "on_each_pair's_order": {"agree": 6, "disagree": 0}, "mean_difference": -0.00525, "mean_absolute_difference_as_percent_of_the_mean_size": 4.1, "mean_absolute_difference_in_changes_between_members_as_percent_of_their_mean_size": 5.1}, "HSE06 against r²SCAN": {"on_each_member's_sign": {"agree": 3, "disagree": 0}, "on_each_pair's_order": {"agree": 3, "disagree": 0}, "mean_difference": -0.13, "mean_absolute_difference_as_percent_of_the_mean_size": 85.2, "mean_absolute_difference_in_changes_between_members_as_percent_of_their_mean_size": 63.1}}}, {"quantity": "the Fermi level's depth into the conduction band, in eV", "methods_and_checks": ["Plane-wave PAW calculations in VASP 6.6.1 (our patched build) of ordered supercells with the undoped lattice, on r²SCAN's structures (with rVV10 in a layered host), with no spin–orbit coupling. Our own script unfolds their bands onto the host's. The rise of the absorption edge, or of the Fermi level over the valence edge, missed our check: for 10 donors in oxides and GaN, HSE06's was always above the measured one, by a median of 0.24 eV, or 82%, and the meta-GGAs' by 0.23 to 0.29 eV. It had the right order in 39 of the 41 pairs of one lab's samples that differ by over 0.05 eV. Between two shapes of cell, for 120 donors and acceptors in r²SCAN, the dopant's effect on the Fermi level differed by a median of 0.006 eV (2% of its depth), and for one in ten by over 0.04 eV (9%). Its effect on the mass differed by under 4% of the mass for nine in ten."], "members": [{"member": "1.39% of the Ga sites (6.1×10²⁰ cm⁻³)", "r²SCAN": 0.964, "TASK": 0.94, "LAK": 0.925}, {"member": "2.08% of the Ga sites (9.2×10²⁰ cm⁻³)", "HSE06": 1.179, "r²SCAN": 1.168, "TASK": 1.15, "LAK": 1.129}, {"member": "2.78% of the Ga sites (1.2×10²¹ cm⁻³)", "HSE06": 1.359, "r²SCAN": 1.333, "TASK": 1.32, "LAK": 1.293}, {"member": "6.25% of the Ga sites (2.7×10²¹ cm⁻³)", "note": "In HSE06, r²SCAN, TASK and LAK its effect on the Fermi level is uncertain.", "HSE06": 1.968, "r²SCAN": 1.873, "TASK": 1.889, "LAK": 1.842}], "agreement": {"margin": 0.03, "all methods": {"on_each_member's_sign": {"agree": 4, "disagree": 0}, "on_each_pair's_order": {"agree": 6, "disagree": 0}}, "TASK against r²SCAN": {"on_each_member's_sign": {"agree": 4, "disagree": 0}, "on_each_pair's_order": {"agree": 6, "disagree": 0}, "mean_difference": -0.00975, "mean_absolute_difference_as_percent_of_the_mean_size": 1.3, "mean_absolute_difference_in_changes_between_members_as_percent_of_their_mean_size": 4.3}, "LAK against r²SCAN": {"on_each_member's_sign": {"agree": 4, "disagree": 0}, "on_each_pair's_order": {"agree": 6, "disagree": 0}, "mean_difference": -0.0372, "mean_absolute_difference_as_percent_of_the_mean_size": 2.8, "mean_absolute_difference_in_changes_between_members_as_percent_of_their_mean_size": 0.9}, "HSE06 against r²SCAN": {"on_each_member's_sign": {"agree": 3, "disagree": 0}, "on_each_pair's_order": {"agree": 3, "disagree": 0}, "mean_difference": 0.044, "mean_absolute_difference_as_percent_of_the_mean_size": 3.0, "mean_absolute_difference_in_changes_between_members_as_percent_of_their_mean_size": 11.9}}}, {"quantity": "the electrons' optical mass, in free electron masses", "methods_and_checks": ["Plane-wave PAW calculations in VASP 6.6.1 (our patched build) of ordered supercells with the undoped lattice, on r²SCAN's structures (with rVV10 in a layered host), with no spin–orbit coupling. Our own script unfolds their bands onto the host's. The masses missed our check against measured plasma energies: for 10 pairs of host and dopant, HSE06's median error was 32%, and the meta-GGAs' 19 to 34%. In HSE06, Mo in In₂O₃ got no mass, and counts as a miss. P in Ge was within 1%, Sn in In₂O₃ about 10% too light, C in GaAs 45% too heavy, and Nb in SrTiO₃ 65% too light. Two labs' masses for Al in ZnO themselves differ by a factor of 1.8. Between two shapes of cell, for 120 donors and acceptors in r²SCAN, the dopant's effect on the Fermi level differed by a median of 0.006 eV (2% of its depth), and for one in ten by over 0.04 eV (9%). Its effect on the mass differed by under 4% of the mass for nine in ten."], "members": [{"member": "1.39% of the Ga sites (6.1×10²⁰ cm⁻³)", "r²SCAN": 0.37, "TASK": 0.363, "LAK": 0.373}, {"member": "2.08% of the Ga sites (9.2×10²⁰ cm⁻³)", "HSE06": 0.399, "r²SCAN": 0.421, "TASK": 0.407, "LAK": 0.42}, {"member": "2.78% of the Ga sites (1.2×10²¹ cm⁻³)", "HSE06": 0.435, "r²SCAN": 0.463, "TASK": 0.445, "LAK": 0.46}, {"member": "6.25% of the Ga sites (2.7×10²¹ cm⁻³)", "note": "In HSE06, r²SCAN, TASK and LAK its effect on the Fermi level is uncertain.", "HSE06": 0.586, "r²SCAN": 0.636, "TASK": 0.601, "LAK": 0.623}], "agreement": {"margin": 0.05, "all methods": {"on_each_member's_sign": {"agree": 4, "disagree": 0}, "on_each_pair's_order": {"agree": 4, "disagree": 0, "too_close_to_tell": 2}}, "TASK against r²SCAN": {"on_each_member's_sign": {"agree": 4, "disagree": 0}, "on_each_pair's_order": {"agree": 4, "disagree": 0, "too_close_to_tell": 2}, "mean_difference": -0.0185, "mean_absolute_difference_as_percent_of_the_mean_size": 3.9, "mean_absolute_difference_in_changes_between_members_as_percent_of_their_mean_size": 10.5}, "LAK against r²SCAN": {"on_each_member's_sign": {"agree": 4, "disagree": 0}, "on_each_pair's_order": {"agree": 4, "disagree": 0, "too_close_to_tell": 2}, "mean_difference": -0.0035, "mean_absolute_difference_as_percent_of_the_mean_size": 1.1, "mean_absolute_difference_in_changes_between_members_as_percent_of_their_mean_size": 6.0}, "HSE06 against r²SCAN": {"on_each_member's_sign": {"agree": 3, "disagree": 0}, "on_each_pair's_order": {"agree": 2, "disagree": 0, "too_close_to_tell": 1}, "mean_difference": -0.0333, "mean_absolute_difference_as_percent_of_the_mean_size": 6.6, "mean_absolute_difference_in_changes_between_members_as_percent_of_their_mean_size": 13.0}}}, {"quantity": "the electrons' optical mass over that of the undoped host's rigid bands with as many, less one, in %", "methods_and_checks": ["Plane-wave PAW calculations in VASP 6.6.1 (our patched build) of ordered supercells with the undoped lattice, on r²SCAN's structures (with rVV10 in a layered host), with no spin–orbit coupling. Our own script unfolds their bands onto the host's. Between two shapes of cell, for 120 donors and acceptors in r²SCAN, the dopant's effect on the Fermi level differed by a median of 0.006 eV (2% of its depth), and for one in ten by over 0.04 eV (9%). Its effect on the mass differed by under 4% of the mass for nine in ten."], "members": [{"member": "1.39% of the Ga sites (6.1×10²⁰ cm⁻³)", "r²SCAN": 0.0, "TASK": 0.0, "LAK": 0.0}, {"member": "2.08% of the Ga sites (9.2×10²⁰ cm⁻³)", "HSE06": -2.0, "r²SCAN": 0.0, "TASK": 0.0, "LAK": 0.0}, {"member": "2.78% of the Ga sites (1.2×10²¹ cm⁻³)", "HSE06": -2.0, "r²SCAN": 0.0, "TASK": 0.0, "LAK": 0.0}, {"member": "6.25% of the Ga sites (2.7×10²¹ cm⁻³)", "note": "In HSE06, r²SCAN, TASK and LAK its effect on the Fermi level is uncertain.", "HSE06": -4.0, "r²SCAN": 0.0, "TASK": 0.0, "LAK": 0.0}], "agreement": {"margin": 8.0, "all methods": {"on_each_member's_sign": {"agree": 0, "disagree": 0, "too_close_to_tell": 4}, "on_each_pair's_order": {"agree": 0, "disagree": 0, "too_close_to_tell": 6}}, "TASK against r²SCAN": {"on_each_member's_sign": {"agree": 0, "disagree": 0, "too_close_to_tell": 4}, "on_each_pair's_order": {"agree": 0, "disagree": 0, "too_close_to_tell": 6}, "mean_difference": 0.0, "mean_absolute_difference_as_percent_of_the_mean_size": null, "mean_absolute_difference_in_changes_between_members_as_percent_of_their_mean_size": null}, "LAK against r²SCAN": {"on_each_member's_sign": {"agree": 0, "disagree": 0, "too_close_to_tell": 4}, "on_each_pair's_order": {"agree": 0, "disagree": 0, "too_close_to_tell": 6}, "mean_difference": 0.0, "mean_absolute_difference_as_percent_of_the_mean_size": null, "mean_absolute_difference_in_changes_between_members_as_percent_of_their_mean_size": null}, "HSE06 against r²SCAN": {"on_each_member's_sign": {"agree": 0, "disagree": 0, "too_close_to_tell": 3}, "on_each_pair's_order": {"agree": 0, "disagree": 0, "too_close_to_tell": 3}, "mean_difference": -2.67, "mean_absolute_difference_as_percent_of_the_mean_size": null, "mean_absolute_difference_in_changes_between_members_as_percent_of_their_mean_size": null}}}, {"quantity": "the rise of the vertical absorption edge with electrons, at the undoped lattice, in eV", "methods_and_checks": ["Plane-wave PAW calculations in VASP 6.6.1 (our patched build) of ordered supercells with the undoped lattice, on r²SCAN's structures (with rVV10 in a layered host), with no spin–orbit coupling. Our own script unfolds their bands onto the host's. None of these functionals has the carriers' dynamical screening, which narrows a real doped crystal's gap, and only the hybrid has part of their exchange. The rise of the absorption edge, or of the Fermi level over the valence edge, missed our check: for 10 donors in oxides and GaN, HSE06's was always above the measured one, by a median of 0.24 eV, or 82%, and the meta-GGAs' by 0.23 to 0.29 eV. It had the right order in 39 of the 41 pairs of one lab's samples that differ by over 0.05 eV."], "members": [{"member": "1.39% of the Ga sites (6.1×10²⁰ cm⁻³)", "r²SCAN": 1.05, "TASK": 1.014, "LAK": 1.008}, {"member": "2.08% of the Ga sites (9.2×10²⁰ cm⁻³)", "HSE06": 1.213, "r²SCAN": 1.277, "TASK": 1.245, "LAK": 1.233}, {"member": "2.78% of the Ga sites (1.2×10²¹ cm⁻³)", "HSE06": 1.382, "r²SCAN": 1.45, "TASK": 1.416, "LAK": 1.405}, {"member": "6.25% of the Ga sites (2.7×10²¹ cm⁻³)", "note": "In HSE06, r²SCAN, TASK and LAK its effect on the Fermi level is uncertain.", "HSE06": 1.91, "r²SCAN": 2.005, "TASK": 1.973, "LAK": 1.958}], "agreement": {"margin": 0.03, "all methods": {"on_each_member's_sign": {"agree": 4, "disagree": 0}, "on_each_pair's_order": {"agree": 6, "disagree": 0}}, "TASK against r²SCAN": {"on_each_member's_sign": {"agree": 4, "disagree": 0}, "on_each_pair's_order": {"agree": 6, "disagree": 0}, "mean_difference": -0.0335, "mean_absolute_difference_as_percent_of_the_mean_size": 2.3, "mean_absolute_difference_in_changes_between_members_as_percent_of_their_mean_size": 0.5}, "LAK against r²SCAN": {"on_each_member's_sign": {"agree": 4, "disagree": 0}, "on_each_pair's_order": {"agree": 6, "disagree": 0}, "mean_difference": -0.0445, "mean_absolute_difference_as_percent_of_the_mean_size": 3.1, "mean_absolute_difference_in_changes_between_members_as_percent_of_their_mean_size": 0.5}, "HSE06 against r²SCAN": {"on_each_member's_sign": {"agree": 3, "disagree": 0}, "on_each_pair's_order": {"agree": 3, "disagree": 0}, "mean_difference": -0.0757, "mean_absolute_difference_as_percent_of_the_mean_size": 4.8, "mean_absolute_difference_in_changes_between_members_as_percent_of_their_mean_size": 4.3}}}, {"quantity": "the lattice's mean linear strain over the dopants' density, in Å³", "methods_and_checks": ["r²SCAN in VASP 6.6.1 (our patched build): the stress of an ordered supercell, relaxed at the undoped lattice, over the host's stiffness. Against measured lattices, for 17 dopants in Si, Ge, diamond, GaAs, GaSb and two oxides, the median error in the strain over the dopants' density was 0.25 Å³, or 9%, with every sign right, which passed our check. In those oxides, Nb's in SrTiO₃ was 1% too large, and Sn's in In₂O₃ 37% too small. It has no layered host."], "members": [{"member": "1.39% of the Ga sites (6.1×10²⁰ cm⁻³)", "r²SCAN": 1.45}, {"member": "2.08% of the Ga sites (9.2×10²⁰ cm⁻³)", "r²SCAN": 1.43}, {"member": "2.78% of the Ga sites (1.2×10²¹ cm⁻³)", "r²SCAN": 1.4}, {"member": "6.25% of the Ga sites (2.7×10²¹ cm⁻³)", "note": "In HSE06, r²SCAN, TASK and LAK its effect on the Fermi level is uncertain.", "r²SCAN": 1.33}]}]}